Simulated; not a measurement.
{"material": "amorphous SiO₂/largely crystalline HfO₂ with an oxide layer of Sm, at 10.9×10¹⁴ cations/cm²", "family": "thinner and thicker dipole layers between amorphous silica and largely crystalline hafnia", "design": {"dopant": "Sm", "codopant": null, "share": 50, "cations": 12}, "added_cations_1e14_per_cm2": {"Sm": 10.88}, "method": "Learned potentials made this structure. NEP89 quenched the two films, and PET-MAD relaxed them, and then, with every mass set to 25 u, melted the middle of the stack at 5000 K, held it at 3200 K for 4.5 ps, cooled it to 1400 K in 9 ps and then to 100 K, and relaxed it. r²SCAN in our DFT code at 500 eV (PAW, Γ point, dipole correction) then relaxed it for up to 12 steps, towards 0.12 eV/Å. Atoms tagged 0 stayed where the potentials put them, and those tagged 2 moved as one body. The undoped stacks' and crystalline oxides' values were calculated beforehand in our DFT code, with the same PAW files. A threshold shift is the vacuum step of a blank, which is the same stack with a layer of HfO₂, less this stack's. The learned potential is poor for open 4f shells, so it melted Y in place of Sm, and only the DFT relaxation tells the two apart. There Sm is trivalent, with its 4f electrons held in the core, so their levels are left out of the gap. The blank's layer has as many cations as this one. What HSE06 adds to the blank is taken from a blank with eight. No cell was tested for whether bonds still join the silica to the hafnia.", "check_against_measurements": "At this dose the method failed its check. With La, Al and Y, mean shifts from the blank were 0.37 V off, where predicting no shift gives 0.29, though the three came out in the measured order. From the stack with no layer, which wasn't the check's zero, they were 0.20 V off. The measured values were interpolated or scaled from other doses, and the other elements and quantities are unchecked at this one. No measured shift was compared for Sm.", "limits": "There is no silicon channel, gate metal or fixed charge, and the layer was put at the interface by hand. The potentials have no explicit long-range electrostatics. PET-MAD's energies favour large dipoles more than r²SCAN's do, so it probably exaggerates differences between layers. The slab's free faces can set its gap. The melt's height is fixed by an assumed volume for each oxide, which the added thickness mostly repeats.", "note": "This is one small glass. Its step scatters from glass to glass by 0.6 to 1.2 V, depending on the layer, so only the mean of many is a prediction. A state's shares are as our DFT code divides it among the atoms, and another division would give other shares.", "caution": "Some of these results are doubtful; see the notes after them.", "zero_of_the_shifts": "The blank only adds HfO₂ to HfO₂, which should shift nothing, yet its vacuum step lies 0.41 ± 0.05 V from that of the stack with no layer, for an unknown cause. So the zero of these shifts is unsure by about that much, and those from the blank were mostly more negative than the measured ones.", "threshold_shift_of_all_cells_V": {"mean": -0.687, "standard_error": 0.083, "cells": 125, "mean_from_the_stack_with_no_layer": -0.275}, "r2SCAN": {"vacuum_step_hafnia_less_silica_eV": -0.536, "slab_gap_eV": 3.921, "highest_filled_state_shares": {"Si": 0.0, "O": 0.95, "Hf": 0.05, "Sm": 0.0}, "lowest_empty_state_shares": {"Si": 0.07, "O": 0.64, "Hf": 0.05, "Sm": 0.24}, "threshold_shift_V": -1.61, "largest_force_left_eV_per_angstrom": 0.469, "dopants": {"Sm": {"effective_coordination_number": 5.07, "oxygen_bond_angstrom": 2.322, "share_of_its_oxygens_on_Si": 0.59, "share_of_its_oxygens_on_Hf": 0.29}}, "Si_O_Si_bridges": 37, "oxygens_on_one_Si": 21, "O_O_bonds": 0}, "structure_from_the_learned_potentials": {"cell_angstrom": [10.5, 10.5, 31.0], "elements": "Si O O Si O O Si O O O O O O O O O O O Si Si O Si O O O O Si Si O O Si O O Si Si O Si O Si Si O O O O Si Si O O O O O O O Si Si O O O Si Si Si O O Si O O O Si O O O Si O Hf Hf O Hf O O O Hf O O Hf O O O O O O Hf Hf Hf O O O O Hf O Hf Hf O O Hf Hf O O Hf O Hf Hf O Hf O Hf O Hf O O O O O Hf O O Hf O O O Hf O O O O O O O O O O O Hf O Hf Sm O O O Sm O O O Sm O O Sm Sm O Sm O O O O Sm Sm Sm Sm Sm Sm O O O O O", "tags": "110110010111001001101111011001000100010100000111100100100011011010001010111222122112212221121211222211121221122221121111221122121121211221221112111111111111111111111111111111", "positions_angstrom": [[2.009, 8.609, 13.518], [3.341, 6.585, 10.016], [6.627, 9.704, 5.529], [8.774, 0.382, 10.514], [4.931, 6.299, 15.374], [6.718, 4.893, 7.723], [4.509, 2.993, 8.436], [5.895, 2.927, 9.306], [7.6, 8.615, 7.821], [3.916, 3.589, 14.657], [3.606, 5.141, 12.31], [9.033, 6.27, 15.618], [5.556, 5.339, 5.386], [1.045, 4.351, 6.046], [4.244, 9.892, 9.996], [8.348, 3.036, 8.386], [1.243, 9.675, 5.66], [7.424, 4.903, 10.192], [10.411, 5.702, 10.864], [0.204, 8.68, 6.436], [4.685, 7.574, 12.146], [8.572, 7.313, 16.798], [9.194, 0.642, 15.225], [1.176, 9.564, 10.525], [4.457, 6.346, 7.505], [8.96, 0.604, 12.074], [3.477, 6.648, 11.667], [7.862, 9.688, 6.606], [9.864, 2.401, 6.349], [10.11, 4.318, 10.09], [4.021, 10.445, 8.545], [7.293, 3.114, 5.938], [2.915, 6.08, 5.412], [0.289, 2.824, 9.875], [3.371, 5.82, 8.568], [4.822, 3.277, 6.856], [7.117, 3.914, 8.966], [7.273, 10.39, 9.965], [1.555, 5.878, 6.302], [7.521, 6.23, 11.126], [3.652, 4.265, 8.985], [3.831, 10.454, 5.425], [1.917, 5.953, 7.883], [3.85, 1.557, 8.635], [6.113, 4.17, 6.384], [0.123, 1.448, 15.353], [7.128, 7.588, 10.245], [0.368, 6.987, 9.931], [2.754, 9.957, 13.032], [1.891, 1.73, 6.278], [5.171, 9.845, 7.564], [1.213, 2.44, 11.145], [8.015, 0.734, 7.094], [0.844, 2.901, 6.782], [5.755, 6.488, 16.78], [9.223, 9.119, 5.928], [2.683, 10.059, 7.71], [0.941, 3.118, 8.396], [0.337, 8.597, 9.625], [7.65, 8.856, 9.421], [2.395, 0.167, 6.223], [2.179, 7.365, 12.431], [6.805, 6.012, 12.488], [8.362, 2.306, 6.915], [9.237, 9.209, 9.988], [4.749, 7.971, 5.506], [0.517, 7.113, 6.044], [4.431, 6.442, 5.891], [9.095, 6.398, 11.572], [0.293, 8.938, 8.043], [9.745, 1.461, 9.776], [5.069, 9.499, 5.965], [10.347, 9.05, 19.867], [6.331, 2.136, 21.413], [8.969, 0.375, 20.321], [3.694, 9.116, 23.795], [4.811, 7.368, 24.084], [6.176, 0.365, 25.556], [2.256, 5.489, 19.632], [3.692, 5.621, 23.796], [4.809, 0.366, 24.081], [2.318, 3.855, 21.517], [7.457, 0.286, 21.701], [7.474, 9.11, 25.185], [3.694, 2.119, 23.794], [10.298, 7.479, 21.926], [8.944, 5.614, 23.796], [6.22, 2.111, 23.598], [8.619, 0.36, 25.606], [7.41, 7.186, 21.169], [9.059, 7.454, 20.115], [2.226, 9.115, 25.188], [1.159, 5.623, 21.403], [3.37, 3.868, 25.608], [2.366, 1.976, 19.665], [4.751, 5.65, 19.965], [8.618, 3.859, 25.605], [4.808, 3.869, 24.082], [8.623, 7.362, 25.612], [7.471, 2.11, 25.182], [3.736, 0.38, 20.277], [10.003, 5.628, 20.235], [6.596, 1.372, 16.302], [2.223, 2.117, 25.184], [3.322, 7.357, 19.399], [0.927, 3.867, 25.558], [8.945, 9.11, 23.795], [1.186, 9.113, 21.452], [4.997, 3.814, 21.93], [10.063, 7.362, 24.087], [10.059, 3.862, 24.082], [0.974, 9.105, 23.604], [7.474, 5.611, 25.185], [10.293, 0.286, 21.917], [6.294, 9.061, 21.343], [3.375, 7.369, 25.614], [1.268, 2.133, 21.541], [7.81, 2.048, 19.982], [4.845, 9.132, 19.924], [4.949, 2.077, 19.908], [6.222, 9.108, 23.6], [6.182, 7.362, 25.558], [3.636, 3.896, 19.82], [2.356, 0.35, 21.751], [6.177, 3.865, 25.556], [2.223, 5.617, 25.188], [2.299, 7.415, 21.264], [0.97, 2.11, 23.6], [7.387, 4.175, 21.236], [9.069, 3.764, 20.269], [6.221, 5.612, 23.6], [5.984, 0.44, 13.147], [0.971, 5.611, 23.602], [10.313, 3.815, 21.977], [10.345, 2.127, 20.137], [3.369, 0.368, 25.606], [8.943, 2.11, 23.792], [5.007, 0.38, 21.901], [0.932, 7.362, 25.563], [0.928, 0.367, 25.557], [7.787, 9.273, 19.659], [5.991, 5.66, 21.518], [5.073, 7.438, 22.031], [10.059, 0.361, 24.082], [10.49, 6.645, 13.823], [1.115, 0.762, 16.492], [4.551, 7.008, 17.727], [0.89, 1.799, 13.962], [5.403, 5.02, 13.677], [2.36, 9.468, 19.528], [3.581, 3.756, 17.816], [0.696, 5.27, 12.204], [2.054, 3.829, 13.378], [1.35, 5.312, 14.83], [2.248, 8.04, 15.01], [5.113, 3.109, 16.391], [7.977, 10.419, 17.11], [6.949, 7.65, 16.632], [8.456, 4.236, 16.381], [9.624, 0.576, 18.264], [6.413, 5.014, 17.088], [6.956, 3.609, 14.686], [9.376, 3.782, 18.297], [4.726, 9.704, 12.02], [7.43, 1.489, 14.074], [0.836, 9.365, 17.754], [2.778, 6.32, 16.182], [0.81, 0.422, 12.193], [0.602, 2.381, 18.064], [10.217, 2.895, 16.011], [0.39, 8.857, 13.408], [9.395, 8.696, 16.72], [8.739, 6.692, 18.265], [1.96, 7.484, 17.872]]}, "structure_after_r2SCAN": {"cell_angstrom": [10.5, 10.5, 31.0], "elements": "Si O O Si O O Si O O O O O O O O O O O Si Si O Si O O O O Si Si O O Si O O Si Si O Si O Si Si O O O O Si Si O O O O O O O Si Si O O O Si Si Si O O Si O O O Si O O O Si O Hf Hf O Hf O O O Hf O O Hf O O O O O O Hf Hf Hf O O O O Hf O Hf Hf O O Hf Hf O O Hf O Hf Hf O Hf O Hf O Hf O O O O O Hf O O Hf O O O Hf O O O O O O O O O O O Hf O Hf Sm O O O Sm O O O Sm O O Sm Sm O Sm O O O O Sm Sm Sm Sm Sm Sm O O O O O", "tags": "110110010111001001101111011001000100010100000111100100100011011010001010111222122112212221121211222211121221122221121111221122121121211221221112111111111111111111111111111111", "positions_angstrom": [[1.905, 8.444, 13.487], [3.344, 6.628, 9.958], [6.627, 9.704, 5.529], [8.827, 0.358, 10.423], [4.739, 6.568, 15.114], [6.718, 4.893, 7.723], [4.509, 2.993, 8.436], [5.904, 2.908, 9.284], [7.6, 8.615, 7.821], [3.677, 3.912, 14.702], [3.552, 4.887, 12.062], [8.672, 5.987, 15.553], [5.556, 5.339, 5.386], [1.045, 4.351, 6.046], [4.288, 9.889, 10.002], [8.348, 3.036, 8.386], [1.243, 9.675, 5.66], [7.263, 4.909, 10.255], [10.427, 5.738, 10.728], [0.204, 8.68, 6.436], [4.978, 7.024, 12.006], [8.361, 7.097, 16.694], [9.236, 0.343, 15.0], [1.355, 9.472, 10.398], [4.457, 6.346, 7.505], [8.978, 0.606, 11.975], [3.548, 6.422, 11.561], [7.862, 9.688, 6.606], [9.864, 2.401, 6.349], [10.063, 4.304, 10.054], [4.021, 10.445, 8.545], [7.293, 3.114, 5.938], [2.915, 6.08, 5.412], [0.283, 2.833, 9.849], [3.371, 5.82, 8.568], [4.822, 3.277, 6.856], [7.117, 3.914, 8.966], [7.338, 10.404, 9.877], [1.555, 5.878, 6.302], [7.526, 6.28, 11.142], [3.652, 4.265, 8.985], [3.831, 10.454, 5.425], [1.917, 5.953, 7.883], [3.85, 1.557, 8.635], [6.113, 4.17, 6.384], [0.063, 1.278, 15.202], [7.036, 7.65, 10.275], [0.527, 6.942, 9.795], [2.748, 9.801, 13.169], [1.891, 1.73, 6.278], [5.171, 9.845, 7.564], [1.217, 2.495, 11.109], [8.015, 0.734, 7.094], [0.844, 2.901, 6.782], [5.546, 6.565, 16.53], [9.223, 9.119, 5.928], [2.683, 10.059, 7.71], [0.941, 3.118, 8.396], [0.416, 8.541, 9.587], [7.672, 8.844, 9.42], [2.395, 0.167, 6.223], [2.497, 7.33, 12.427], [7.31, 6.102, 12.707], [8.362, 2.306, 6.915], [9.29, 9.169, 9.988], [4.749, 7.971, 5.506], [0.517, 7.113, 6.044], [4.431, 6.442, 5.891], [9.112, 6.556, 11.161], [0.293, 8.938, 8.043], [9.814, 1.425, 9.7], [5.069, 9.499, 5.965], [10.244, 8.966, 19.654], [6.257, 2.093, 21.156], [8.905, 0.331, 20.056], [3.557, 9.076, 23.565], [4.674, 7.327, 23.854], [6.04, 0.324, 25.326], [2.196, 5.401, 19.536], [3.556, 5.581, 23.566], [4.672, 0.326, 23.851], [2.198, 3.781, 21.387], [7.363, 0.257, 21.439], [7.338, 9.07, 24.955], [3.557, 2.078, 23.564], [10.17, 7.432, 21.724], [8.808, 5.573, 23.566], [6.084, 2.07, 23.368], [8.482, 0.32, 25.376], [7.316, 7.175, 21.013], [8.949, 7.399, 19.93], [2.089, 9.074, 24.958], [1.037, 5.583, 21.228], [3.233, 3.828, 25.378], [2.344, 1.92, 19.576], [4.691, 5.568, 19.729], [8.482, 3.818, 25.375], [4.672, 3.829, 23.852], [8.487, 7.322, 25.382], [7.334, 2.069, 24.952], [3.644, 0.312, 20.092], [9.922, 5.598, 20.032], [6.863, 1.681, 16.297], [2.087, 2.076, 24.954], [3.246, 7.282, 19.257], [0.791, 3.827, 25.328], [8.809, 9.07, 23.565], [1.079, 9.052, 21.237], [4.868, 3.764, 21.657], [9.926, 7.322, 23.857], [9.922, 3.821, 23.852], [0.838, 9.065, 23.374], [7.337, 5.571, 24.955], [10.188, 0.257, 21.68], [6.203, 9.024, 21.121], [3.238, 7.329, 25.384], [1.151, 2.032, 21.343], [7.753, 2.017, 19.738], [4.782, 9.106, 19.702], [4.907, 2.009, 19.622], [6.085, 9.068, 23.37], [6.045, 7.322, 25.328], [3.533, 3.84, 19.798], [2.258, 0.262, 21.571], [6.041, 3.825, 25.326], [2.086, 5.577, 24.958], [2.178, 7.36, 21.109], [0.834, 2.07, 23.37], [7.288, 4.133, 20.978], [9.009, 3.713, 20.045], [6.085, 5.572, 23.37], [6.08, -0.088, 13.282], [0.835, 5.57, 23.372], [10.192, 3.75, 21.752], [10.295, 2.067, 19.873], [3.233, 0.328, 25.376], [8.806, 2.069, 23.562], [4.909, 0.359, 21.68], [0.795, 7.321, 25.333], [0.791, 0.326, 25.327], [7.685, 9.226, 19.415], [5.919, 5.632, 21.289], [4.942, 7.39, 21.777], [9.923, 0.321, 23.852], [10.079, 6.625, 13.831], [1.144, 0.716, 16.312], [4.433, 7.021, 17.58], [0.887, 1.704, 13.863], [5.414, 5.141, 13.505], [2.286, 9.388, 19.348], [3.182, 3.665, 17.696], [0.63, 5.406, 12.119], [1.867, 3.794, 13.256], [0.981, 5.195, 14.754], [1.798, 7.884, 14.996], [4.864, 3.044, 16.294], [7.817, 10.219, 16.963], [6.806, 7.647, 16.465], [8.167, 3.853, 16.287], [9.527, 0.435, 18.022], [6.057, 4.997, 16.722], [6.726, 3.467, 14.291], [9.417, 3.792, 18.109], [4.713, 9.311, 12.061], [7.486, 1.382, 13.847], [0.782, 9.21, 17.466], [2.612, 5.987, 16.077], [0.907, 0.342, 12.077], [0.75, 2.474, 17.825], [10.01, 2.692, 15.777], [0.345, 8.697, 13.052], [9.32, 8.382, 16.507], [8.402, 6.533, 18.179], [1.855, 7.277, 17.801]]}, "notes_on_the_results": {"known_limit": "Where our DFT code holds a lanthanide's 4f shell in the core, it uses pslibrary's PAW files with an added f projector. That projector was set by agreement with VASP, so a repeat in VASP isn't wholly independent. "}, "run_times": ["melt and quench of 2 cells with the learned potential PET-MAD, 64 runs (174 atoms): 2,109 to 6,602 s each on 4 vCPUs (AMD EPYC, Intel Xeon).", "r²SCAN relaxation in our DFT code, 126 runs (174 atoms): 210 to 1,578 s each on 16 vCPUs (AMD EPYC, Intel Xeon).", "HSE06 single point in our DFT code, 4 runs (174 atoms): 785 to 1,140 s each on 16 vCPUs (AMD EPYC, Intel Xeon)."]}